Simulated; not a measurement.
{"formula": "Sr2MnNbO6", "space_group": "I4/m", "property": "Bader charges", "method": {"name": "r²SCAN+U (U = 1.7 eV on Mn), with Bader's analysis of the density", "program": "our DFT code", "known_error": "In our tests on over 100 crystals, our DFT code's and VASP's mean charges of an element differed by 0.01 e in the median, and by about 0.3 e at most, in perchlorates, where our DFT code's match a calculation with all the electrons."}, "notes": ["A Bader charge is not an oxidation state: in a salt it's usually smaller, and in an alloy it also counts how the atoms share the space.", "Our own script averages the atoms' charges, and gives any maximum of the density on a bond between two like atoms of a non-metal or metalloid to those atoms.", "The remaining notes are on the crystal's structure and ground state.", "In our tests on oxides, the gap in r²SCAN with a U missed measured ones by 0.5 eV on average, and was about as often too wide as too narrow.", "r²SCAN+U can choose the wrong magnetic order, or give one to a crystal that really has none."], "caution": "The crystal's structure or ground state is in some doubt; see the notes after the results.", "structure": {"cell": {"a": 5.675, "c": 7.766}, "sites": [["Sr", "4d", 0, 0.5, 0.25], ["Mn", "2a", 0, 0, 0], ["Nb", "2b", 0, 0, 0.5], ["O", "4e", 0, 0, 0.243], ["O", "8h", 0.223, 0.2899, 0]], "relaxed_in": "r²SCAN+U (U = 1.7 eV on Mn)", "starting_structure": "a calculated one from the Materials Project"}, "values": {"mean_charges_e": {"Sr": 1.63, "Mn": 1.87, "Nb": 2.82, "O": -1.33}, "mean_basin_volumes_Å3": {"Sr": 15.8, "Mn": 7.6, "Nb": 8.7, "O": 12.9}}, "ground_state": {"method": "r²SCAN+U", "program": "our DFT code", "energy_above_hull_meV_per_atom": 9, "magnetic_order": "antiferromagnetic"}, "notes_on_the_results": {"notes": ["The remaining notes are on the crystal's structure and ground state.", "The crystal lies 9 meV per atom above another structure of this formula, one from the Materials Project in space group P2_1/m."]}, "run_times": {"this_property": ["Our DFT code, r²SCAN+U single point with Bader charges (20 atoms, 192 k-points, spin-polarised): 45 s on 16 vCPUs (AMD EPYC)."]}}